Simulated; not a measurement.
{"formula": "Cu3PO4", "space_group": "P-3m1", "property": "surface energy and band edges", "of": {"face": "(0 0 0 1)", "termination": "3 O, with 3 Cu at 0.35 Å beneath it as cut"}, "method": {"name": "r²SCAN on a slab, with HSE06 for the band edges that are marked so", "program": "dft", "known_error": "In our tests on ten faces, ionisation energies were on average 0.4 eV off in HSE06 and 0.8 in r²SCAN, and up to 1.1 and 1.7 too low (MgO), and seven faces' affinities 0.3 and 0.4 eV off on average, and up to 0.9 and 1.2; the surface energy is untested."}, "notes": ["The cut breaks only long contacts, 17.4 Cu–O (2.57 Å) per nm², for the two new faces together.", "The slab is bare and stoichiometric. A learned potential (PET-OMat) chose its cut and starting positions, from which r²SCAN relaxed it, with its middle held. A reconstruction may have been missed.", "The remaining notes are on the crystal's structure and ground state.", "r²SCAN binds monovalent Cu in oxides too weakly against divalent Cu and the metal, by about 0.1 eV for each Cu atom in our test against measurement. So it makes Cu₂O unstable against CuO and Cu, though the real one is stable.", "r²SCAN puts Cu's and Ag's filled d levels too high, so such a compound's gap is typically 0.8 to 1.5 eV too narrow, and can close."], "structure": {"cell": {"a": 6.308, "c": 5.272}, "sites": [["Cu", "6i", 0.1332, 0.8668, 0.2343], ["P", "2d", "1/3", "2/3", 0.8076], ["O", "2d", "1/3", "2/3", 0.0991], ["O", "6i", 0.2018, 0.7982, 0.6999]], "relaxed_in": "r²SCAN", "starting_structure": "a calculated one from the Open Quantum Materials Database", "slab": {"atoms": 48, "thickness_A": 15.8, "surface_cell": {"a": 6.31, "b": 6.31, "gamma": 120.0}}}, "values": {"surface_energy_J_per_m2": 0.18, "ionisation_energy_eV": 4.91, "electron_affinity_eV": 4.19, "ionisation_energy_hse06_eV": 5.88, "electron_affinity_hse06_eV": 3.91, "gap_at_face_eV": 0.73, "tensile_surface_stress_averaged_over_directions_N_per_m": 1.1, "outer_atoms_move_out_from_slab_middle_A": {"O": 0.0}}, "ground_state": {"method": "r²SCAN", "program": "dft", "energy_above_hull_meV_per_atom": 98, "magnetic_order": "none"}, "run_times": {"this_property": ["The learned potential PET-OMat, first guess at the structure, which DFT may not use (16 atoms): 9 s on 4 vCPUs (Intel Xeon).", "The learned potential PET-OMat, screening and relaxations of candidate slabs, 3 runs (at most 128 atoms): from 3.3 min (1 face) to 14 min (13 faces) on 16 vCPUs (AMD EPYC), summing to 20 min.", "r²SCAN relaxation in a fixed cell (32 atoms, 16 k-points, cell with vacuum, 6 steps): 25 s on 4 vCPUs (Intel Xeon 6975P-C).", "r²SCAN single point, 4 runs: from 8 s (16 atoms, 175 k-points) to 59 s (32 atoms, 25 k-points, cell with vacuum) on 4 vCPUs, summing to 2.3 min.", "r²SCAN relaxation in a fixed cell, 7 runs (cell with vacuum): from 14 s (48 atoms, 16 k-points, 2 steps) to 3.2 min (128 atoms, 18 k-points, 6 steps) on 16 vCPUs (AMD EPYC), summing to 11 min.", "r²SCAN single point, 9 runs: from 13 s (48 atoms, 25 k-points, cell with vacuum) to 2.5 min (128 atoms, 45 k-points, cell with vacuum) on 16 vCPUs (AMD EPYC), summing to 9.7 min.", "r²SCAN single point (32 atoms, 9 k-points, cell with vacuum): 14 s on 4 vCPUs (AMD EPYC).", "r²SCAN single point with band energies, 2 runs (cell with vacuum): 13 s (48 atoms, 25 k-points, bands at 7 k-points) and 2.3 min (128 atoms, 15 k-points, bands at 14 k-points) on 16 vCPUs (AMD EPYC).", "r²SCAN single point with band energies, 2 runs (16 atoms, bands at 1 k-point): 9 s (5×5×5 k-mesh) and 13 s (150 k-points) on 4 vCPUs (AMD EPYC).", "HSE06 single point with band energies (16 atoms, 5×5×5 k-mesh, bands at 1 k-point): 29 s on 16 vCPUs (AMD EPYC).", "HSE06 single point, 3 runs (cell with vacuum): from 27 s (32 atoms, 9 k-points) to 9.5 min (80 atoms, 8 k-points) on 16 vCPUs (AMD EPYC), summing to 15 min.", "Together these used 16 vCPU-hours.", "These runs were for 4 cuts of its faces together."]}}